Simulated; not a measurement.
{"formula": "Ni2Ge", "space_group": "Pnma", "property": "optical response and colour of a metal", "method": {"name": "r²SCAN", "program": "dft", "known_error": "In our tests on 21 metals, its reflectance near 633 nm missed the measured one by 4 percentage points in the median, but by 19 to 28 in copper, TiN and AuAl₂, and in an earlier test by 38 in VN."}, "notes": ["The spectrum is that of independent particles, without local fields or spin–orbit coupling. The free electrons' damping isn't calculated, but taken as 0.1 eV. The transitions between bands are smeared by 0.1 eV, and their lifetimes, which would smooth peaks and dips, are left out.", "A reflectance is a flat surface's at normal incidence, and the colour is that of its mirror reflection in daylight. They and ε are means over polarisations. The film is free-standing and has that mean ε, and the sunlight is AM1.5G. The sphere is far smaller than the wavelength, and a value for a range is a mean over photon energy.", "The lowest plasmon is taken as the first energy at which ε₁ rises through zero with an ε₂ under 2, or under 5 if that zero is sharp. The strongest peak of energy loss can lie far higher. Over 8 eV ε₁ often grazes zero, so the plasmon can be many eV wide, and another zero could have counted. Its energy hasn't been tested against measurement."], "structure": {"cell": {"a": 5.092, "b": 3.789, "c": 7.189}, "sites": [["Ni", "4c", 0.0438, 0.25, 0.2073], ["Ni", "4c", 0.1712, 0.25, 0.5606], ["Ge", "4c", 0.2123, 0.25, 0.8867]], "relaxed_in": "r²SCAN", "starting_structure": "a calculated one from the Materials Project"}, "values": {"unscreened_plasma_energy_of_free_electrons_eV": 4.19, "least_unscreened_plasma_energy_over_polarisations_eV": 4.01, "polarisation_of_plasmon_and_onset": "none, as they are those of the mean ε", "lowest_plasmon_eV": 20.31, "interband_onset_eV": null, "reflectance_percent": {"450 nm": 44, "550 nm": 51, "633 nm": 52, "650 nm": 53}, "permittivity_at_633_nm": {"ε1": -1.4, "ε2": 17}, "interband_ε2": {"0.5 eV": 43, "0.75 eV": 46, "1 eV": 36, "1.25 eV": 28, "1.5 eV": 24, "2 eV": 16, "3 eV": 9.9, "5 eV": 12}, "plasmonic_quality_−ε1/ε2_at_633_nm": 0.09, "colour_CIELAB": {"L*": 77, "a*": -2, "b*": 7, "C*": 7}, "sunlight_absorbed_by_an_opaque_piece_percent": 43, "daylight_through_a_10_nm_film_percent": 29, "width_of_hyperbolic_range_eV": 0.0, "absorption_of_a_small_sphere_in_water_um2_per_um3": {"400 to 700 nm": 19, "700 to 1350 nm": 5.6}, "mean_interband_ε2_from_800_to_2500_nm": 35}, "ground_state": {"method": "r²SCAN", "program": "dft", "energy_above_hull_meV_per_atom": 3, "magnetic_order": "none"}, "notes_on_the_results": {"notes": ["The free electrons' plasma energy is 4.19 eV (4.2 along a, 4.3 along b and 4.0 along c). The mean ε₁ first rises through zero at 2.77 eV, but with an ε₂ of 11 that is too damped to count as a plasmon. The lowest zero that is sharp, or has little loss, is the plasmon at 20.31 eV.", "Up to 8 eV, the mean ε₂ of the transitions between bands has a local peak of 12 at 5.0 eV. It is already over 1 at 0.3 eV, the lowest energy that is looked at, so no onset is given. A clear window, in which it stays under 1 just above the plasmon, is looked for only where the plasmon lies under 5 eV.", "At 633 nm, depending on the polarisation, it reflects 49% along a, 55% along b and 54% along c, a contrast of 6 points.", "Between 0.5 and 5 eV, a small sphere of it in water absorbs with its most prominent peak at 3.46 eV, where its cross-section for each volume is 33 μm² per μm³ and ε is 0.40 + 8.2i for the polarisation that absorbs most. The sphere's plasmon needs ε₁ near −3.5 and a small ε₂.", "From 1.97 eV to 2.89 eV, ε₁ is negative for one polarisation and positive for another, and that is the widest of several such stretches. But to count as hyperbolic it has to be larger in size than ε₂ in both, and no such range is 0.05 eV wide. Within that stretch it comes nearest at 2.20 eV, where ε is 1.4 + 15i along a, −3.0 + 17i along b and −1.8 + 15i along c."]}, "run_times": {"this_property": ["r²SCAN single point with independent-particle optics (12 atoms, 420 k-points, 86 empty bands): 43 min on 4 vCPUs (AMD EPYC)."]}}